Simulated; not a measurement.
{"material": "VPd₂ on SiGe(110)", "family": "metallic compounds on silicon and germanium", "design": {"semiconductor": "SiGe", "face": "(110)", "contact": "VPd2"}, "name": "VPd₂ on SiGe(110)", "semiconductor": "SiGe", "semiconductor_face": "(110)", "contact": "VPd2", "contact_structure": "relaxed from COD 1523676", "contact_space_group": "Immm", "spin": "none, so any magnetic order is left out", "terminating_element": null, "segregated_element": null, "method": "Periodic cells of alternating semiconductor and contact, each with two interfaces and its own orientation of the contact, which takes the strain. The learned potential PET-MAD chose each cell's endings and arrangement. Our DFT code then relaxed all but the semiconductor's middle in r²SCAN (PAW, 480 eV). A barrier joins r²SCAN's Fermi level to the bulk's HSE06 band edges through the electrostatic potential in that middle, with spin–orbit coupling in the valence edge. It and the interface energy are means of the cell's two interfaces. The interface energy is against the bulk semiconductor and the strained contact, whose strain energy is the learned potential's, at the chemical potentials given, which are in the middle of any range that is left free, and against the pure element for any added atoms. That with no reservoir has each cell at the potentials that favour it least, of those that the two crystals allow. A relaxation has settled once its forces are under 0.12 eV/Å and the next step promises under 0.03 eV, or once they are under 0.35 eV/Å and two steps have gained under 0.03 eV.", "check_against_measurements": {"summary": "This method failed its comparison with measurements on such contacts. Against published barriers of 12 compound contacts on Si and Ge, half of them sputtered nitrides and most with one reading, it was 0.30 eV off (root mean square). The difference between two contacts was 0.36 eV off, which is worse than the 0.26 eV of predicting none, and had the right sign in only 7 of 18 pairs that differ by 0.2 eV or more. Three of the nitrides, including the worst miss, had an amorphous layer at the interface, which the calculation lacks, but it fails without them too. SiGe and interface energies are unchecked. So these values are this method's, and aren't known to be a real contact's.", "properties": {}}, "notes": ["every interface is clean and at 0 K; the search lets the outer 3 to 4 Å of each crystal mix, which for a reactive metal can take up most or all of the contact, as that may be only 11 Å thick", "the search is short and can miss the lowest arrangement, and the barriers have no image lowering or band bending", "the k-mesh is shifted to leave out the zone's centre, so states at a band's very edge aren't sampled; a negative barrier means that the Fermi level lies in the band, and its size is rough", "VASP supplied the band edges' small steps from the k-mesh to the true extrema, and the spin–orbit shift", "SiGe is an ordered crystal, which stands for the alloy with equal parts"], "caution": "Some of these results are doubtful; see the notes after them.", "electron_barrier_eV": 0.77, "hole_barrier_eV": 0.26, "hse06_band_gap_eV": 1.03, "interface_energy_J_per_m2": -0.55, "interface_energy_with_no_reservoir_J_per_m2": -0.15, "values_are": "means over the cells", "cells_without_a_result": 0, "barrier_standard_error_eV": 0.08, "barrier_standard_error_is": "from the 0.14 eV by which such a contact's cells usually scatter", "chemical_potentials_against_the_elements_eV": {"Si": 0.01, "Ge": 0.01, "V": -0.43, "Pd": -0.21}, "cells": [{"contact_face": "(001)", "contact_strains_percent": [4.0, 2.0], "area_angstrom2": 65.2, "formula": "Ge38Pd50Si40V18", "electron_barrier_eV": 0.86, "hole_barrier_eV": 0.18, "interface_energy_J_per_m2": -0.65, "depth_of_the_deepest_atom_whose_bonding_differs_from_the_bulks_angstrom": 4.0, "k_mesh": [4, 4, 1], "largest_force_eV_per_angstrom": 0.118, "relaxation_settled": true, "thickest_mixed_layer_angstrom": 4.3, "contact_atoms": 68, "contact_atoms_over_3.6_angstrom_from_the_semiconductors": 24, "structure_from_the_learned_potential": {"lattice_angstrom": [[3.921, 5.545, 0.0], [-7.841, 5.545, 0.0], [0.452, -2.758, 39.675]], "species": ["V", "V", "V", "V", "V", "V", "Si", "Pd", "Pd", "Pd", "Pd", "Pd", "Si", "Si", "Ge", "Pd", "Pd", "Pd", "Si", "Pd", "Pd", "Pd", "Pd", "Ge", "Si", "Ge", "Pd", "Si", "Si", "Si", "Ge", "Ge", "Ge", "Si", "Si", "Si", "Ge", "Ge", "Ge", "Si", "Si", "Si", "Ge", "Ge", "Ge", "Si", "Si", "Si", "Ge", "Ge", "Ge", "Si", "Si", "Si", "Ge", "Ge", "Ge", "Si", "Si", "Si", "Ge", "Ge", "Ge", "Si", "Si", "Si", "Ge", "Ge", "Ge", "Si", "Si", "Si", "Ge", "Ge", "Ge", "Si", "Ge", "Ge", "Ge", "Si", "Si", "Ge", "Si", "Si", "Ge", "Si", "Ge", "Ge", "Ge", "Ge", "Pd", "Si", "Pd", "Pd", "Pd", "Si", "Si", "Ge", "Pd", "Pd", "Pd", "Pd", "Pd", "Si", "Pd", "Pd", "Pd", "Pd", "Ge", "Si", "V", "V", "V", "V", "V", "V", "Pd", "Pd", "Pd", "Pd", "Pd", "Pd", "Pd", "Pd", "Pd", "Pd", "Pd", "Pd", "V", "V", "V", "V", "V", "V", "Pd", "Pd", "Pd", "Pd", "Pd", "Pd", "Pd", "Pd", "Pd", "Pd", "Pd", "Pd"], "cartesian_positions_angstrom": [[2.714, 4.973, -14.623], [-6.044, 6.068, -14.526], [-0.758, 7.888, -14.595], [-3.568, 6.931, -14.399], [0.279, 4.087, -14.416], [-2.175, 3.294, -14.371], [1.092, 6.506, -13.469], [-5.651, 8.252, -13.064], [-3.366, 9.882, -12.938], [-4.293, 4.605, -12.94], [-1.523, 5.596, -12.974], [-0.398, 1.438, -12.901], [-1.988, 8.017, -12.586], [-5.956, 6.039, -11.776], [-1.045, 3.526, -11.698], [1.137, 4.916, -11.712], [0.104, 7.618, -11.618], [-3.764, 7.069, -11.386], [-4.704, 9.305, -10.951], [-2.09, 9.299, -10.508], [1.132, 2.427, -10.391], [-2.916, 4.469, -10.244], [-1.629, 1.63, -10.042], [-1.917, 6.741, -9.701], [0.358, 5.847, -9.678], [-7.684, 5.599, -9.457], [-5.157, 6.08, -9.206], [-1.922, 2.873, -8.088], [-5.837, 8.178, -8.009], [-1.948, 8.28, -7.824], [0.118, 4.19, -7.874], [-3.973, 4.203, -7.933], [-3.939, 9.581, -7.59], [-3.929, 5.533, -5.915], [-7.878, 5.599, -5.818], [0.054, 5.547, -5.885], [-1.94, 6.882, -5.859], [-5.887, 6.931, -5.912], [1.952, 7.036, -5.979], [-1.96, 8.317, -3.921], [-5.881, 8.317, -3.921], [-1.96, 2.772, -3.921], [-3.921, 4.158, -3.921], [-3.921, 9.703, -3.921], [0.0, 4.158, -3.921], [-3.921, 5.545, -1.96], [0.0, 0.0, -1.96], [0.0, 5.545, -1.96], [-1.96, 6.931, -1.96], [-5.881, 6.931, -1.96], [1.96, 6.931, -1.96], [-1.96, 8.317, 0.0], [-5.881, 8.317, 0.0], [-1.96, 2.772, 0.0], [-3.921, 4.158, 0.0], [-3.921, 9.703, 0.0], [0.0, 4.158, 0.0], [-3.921, 5.545, 1.96], [-7.841, 5.545, 1.96], [0.0, 5.545, 1.96], [-1.96, 6.931, 1.96], [-5.881, 6.931, 1.96], [1.96, 6.931, 1.96], [-1.96, 8.317, 3.921], [1.96, 2.772, 3.921], [-1.96, 2.772, 3.921], [-3.921, 4.158, 3.921], [-3.921, 9.703, 3.921], [0.0, 4.158, 3.921], [-3.917, 5.544, 5.898], [-7.874, 5.548, 5.862], [0.014, 5.531, 5.901], [-1.947, 6.923, 5.864], [-5.896, 6.917, 5.898], [1.952, 6.96, 5.917], [-1.955, 8.372, 7.768], [-3.968, 9.654, 7.764], [0.011, 4.155, 7.89], [-3.91, 4.206, 7.896], [-1.968, 2.789, 7.92], [-5.909, 8.248, 7.912], [-1.962, 6.987, 9.677], [0.007, 5.666, 9.768], [-3.993, 10.996, 9.718], [-5.903, 6.78, 9.867], [-3.85, 5.491, 9.962], [-1.906, 1.457, 9.938], [-4.174, 9.366, 11.478], [-1.788, 8.454, 11.688], [-0.663, 4.632, 11.837], [-3.454, 4.198, 11.913], [-6.664, 7.768, 11.944], [-1.28, 2.309, 12.172], [1.589, 4.22, 13.085], [-1.566, 6.473, 13.294], [0.507, 7.733, 13.436], [3.945, 5.012, 13.542], [-4.127, 5.96, 13.401], [-4.002, 8.223, 14.329], [-1.354, 9.364, 14.239], [-6.421, 6.803, 14.104], [-2.159, 3.978, 14.627], [2.364, 6.491, 14.618], [0.072, 5.3, 14.719], [-2.554, 6.473, 15.886], [0.082, 7.526, 15.846], [1.562, 3.671, 15.813], [-3.634, 10.359, 15.934], [-4.983, 5.56, 16.085], [-0.752, 2.723, 16.072], [-0.543, 5.113, 17.179], [-4.34, 7.946, 17.206], [-1.864, 8.744, 17.241], [2.027, 5.975, 17.274], [-3.018, 4.154, 17.296], [0.997, 1.425, 17.331], [-2.451, 6.484, 18.549], [1.47, 3.743, 18.501], [-5.029, 5.52, 18.603], [0.158, 7.398, 18.524], [-1.141, 2.749, 18.491], [-3.759, 10.202, 18.576], [-3.077, 4.134, 19.925], [0.822, 1.413, 19.931], [-1.796, 8.773, 19.915], [-0.492, 5.081, 19.882], [2.119, 6.038, 19.932], [-4.423, 7.875, 19.882], [0.176, 7.41, 21.239], [-3.764, 10.171, 21.258], [-2.472, 6.462, 21.226], [-1.128, 2.784, 21.267], [1.466, 3.71, 21.188], [-5.071, 5.528, 21.24], [-3.1, 4.181, 22.583], [0.812, 1.358, 22.583], [-1.799, 8.76, 22.56], [-0.518, 5.133, 22.517], [2.128, 6.04, 22.593], [-4.395, 7.84, 22.522], [0.181, 7.437, 23.999], [-3.772, 10.13, 24.015], [-2.44, 6.481, 24.044], [-1.146, 2.804, 23.978], [1.452, 3.7, 23.798], [-5.068, 5.521, 23.927]]}, "structure_relaxed_in_r2scan": {"lattice_angstrom": [[3.921, 5.545, 0.0], [-7.841, 5.545, 0.0], [0.432, -2.759, 39.664]], "species": ["V", "V", "V", "V", "V", "V", "Si", "Pd", "Pd", "Pd", "Pd", "Pd", "Si", "Si", "Ge", "Pd", "Pd", "Pd", "Si", "Pd", "Pd", "Pd", "Pd", "Ge", "Si", "Ge", "Pd", "Si", "Si", "Si", "Ge", "Ge", "Ge", "Si", "Si", "Si", "Ge", "Ge", "Ge", "Si", "Si", "Si", "Ge", "Ge", "Ge", "Si", "Si", "Si", "Ge", "Ge", "Ge", "Si", "Si", "Si", "Ge", "Ge", "Ge", "Si", "Si", "Si", "Ge", "Ge", "Ge", "Si", "Si", "Si", "Ge", "Ge", "Ge", "Si", "Si", "Si", "Ge", "Ge", "Ge", "Si", "Ge", "Ge", "Ge", "Si", "Si", "Ge", "Si", "Si", "Ge", "Si", "Ge", "Ge", "Ge", "Ge", "Pd", "Si", "Pd", "Pd", "Pd", "Si", "Si", "Ge", "Pd", "Pd", "Pd", "Pd", "Pd", "Si", "Pd", "Pd", "Pd", "Pd", "Ge", "Si", "V", "V", "V", "V", "V", "V", "Pd", "Pd", "Pd", "Pd", "Pd", "Pd", "Pd", "Pd", "Pd", "Pd", "Pd", "Pd", "V", "V", "V", "V", "V", "V", "Pd", "Pd", "Pd", "Pd", "Pd", "Pd", "Pd", "Pd", "Pd", "Pd", "Pd", "Pd"], "cartesian_positions_angstrom": [[2.701, 4.979, -14.589], [-6.022, 6.07, -14.527], [-0.803, 7.879, -14.573], [-3.584, 6.926, -14.395], [0.331, 4.081, -14.402], [-2.201, 3.288, -14.336], [1.088, 6.512, -13.444], [-5.653, 8.257, -13.079], [-3.315, 9.848, -12.95], [-4.288, 4.623, -12.94], [-1.5, 5.583, -12.976], [-0.371, 1.423, -12.913], [-1.973, 7.956, -12.52], [-5.983, 6.038, -11.784], [-1.08, 3.513, -11.712], [1.12, 4.915, -11.704], [0.149, 7.67, -11.622], [-3.796, 7.084, -11.347], [-4.722, 9.332, -11.003], [-2.113, 9.284, -10.486], [1.12, 2.417, -10.424], [-2.974, 4.483, -10.267], [-1.649, 1.667, -9.992], [-1.944, 6.696, -9.664], [0.33, 5.867, -9.668], [-7.698, 5.63, -9.491], [-5.183, 6.09, -9.188], [-1.92, 2.857, -8.004], [-5.849, 8.199, -8.033], [-1.938, 8.264, -7.807], [0.106, 4.19, -7.86], [-3.962, 4.181, -7.938], [-3.932, 9.589, -7.62], [-3.93, 5.522, -5.91], [-7.864, 5.588, -5.817], [0.055, 5.549, -5.868], [-1.946, 6.869, -5.846], [-5.881, 6.934, -5.923], [1.96, 7.014, -5.947], [-1.96, 8.317, -3.921], [-5.881, 8.317, -3.921], [-1.96, 2.772, -3.921], [-3.921, 4.158, -3.921], [-3.921, 9.703, -3.921], [0.0, 4.158, -3.921], [-3.921, 5.545, -1.96], [0.0, 0.0, -1.96], [0.0, 5.545, -1.96], [-1.96, 6.931, -1.96], [-5.881, 6.931, -1.96], [1.96, 6.931, -1.96], [-1.96, 8.317, 0.0], [-5.881, 8.317, 0.0], [-1.96, 2.772, 0.0], [-3.921, 4.158, 0.0], [-3.921, 9.703, 0.0], [0.0, 4.158, 0.0], [-3.921, 5.545, 1.96], [-7.841, 5.545, 1.96], [0.0, 5.545, 1.96], [-1.96, 6.931, 1.96], [-5.881, 6.931, 1.96], [1.96, 6.931, 1.96], [-1.96, 8.317, 3.921], [1.96, 2.772, 3.921], [-1.96, 2.772, 3.921], [-3.921, 4.158, 3.921], [-3.921, 9.703, 3.921], [0.0, 4.158, 3.921], [-3.915, 5.55, 5.897], [-7.872, 5.549, 5.854], [0.011, 5.541, 5.892], [-1.947, 6.93, 5.867], [-5.897, 6.914, 5.892], [1.953, 6.959, 5.915], [-1.954, 8.384, 7.772], [-3.969, 9.659, 7.752], [0.015, 4.156, 7.861], [-3.906, 4.214, 7.896], [-1.963, 2.794, 7.913], [-5.91, 8.253, 7.89], [-1.969, 6.979, 9.676], [-0.001, 5.662, 9.746], [-3.98, 11.005, 9.698], [-5.91, 6.802, 9.845], [-3.876, 5.497, 9.97], [-1.898, 1.449, 9.933], [-4.154, 9.362, 11.455], [-1.795, 8.447, 11.702], [-0.62, 4.579, 11.79], [-3.448, 4.16, 11.914], [-6.643, 7.824, 11.924], [-1.294, 2.299, 12.188], [1.634, 4.251, 13.091], [-1.596, 6.395, 13.244], [0.467, 7.704, 13.44], [3.966, 4.983, 13.543], [-4.153, 5.957, 13.348], [-4.051, 8.202, 14.354], [-1.372, 9.326, 14.22], [-6.44, 6.803, 14.064], [-2.135, 3.941, 14.619], [2.404, 6.507, 14.624], [0.07, 5.317, 14.676], [-2.515, 6.468, 15.857], [0.127, 7.523, 15.854], [1.532, 3.689, 15.825], [-3.586, 10.34, 15.921], [-4.957, 5.606, 16.052], [-0.744, 2.719, 16.092], [-0.581, 5.098, 17.139], [-4.333, 7.964, 17.202], [-1.846, 8.735, 17.222], [2.066, 5.981, 17.272], [-3.075, 4.146, 17.258], [1.011, 1.433, 17.312], [-2.455, 6.477, 18.523], [1.484, 3.75, 18.498], [-5.045, 5.51, 18.571], [0.158, 7.393, 18.516], [-1.139, 2.744, 18.481], [-3.771, 10.21, 18.552], [-3.077, 4.137, 19.904], [0.823, 1.424, 19.917], [-1.799, 8.765, 19.887], [-0.488, 5.073, 19.862], [2.116, 6.035, 19.92], [-4.423, 7.876, 19.867], [0.185, 7.411, 21.24], [-3.74, 10.185, 21.262], [-2.489, 6.451, 21.216], [-1.125, 2.776, 21.266], [1.458, 3.716, 21.193], [-5.06, 5.534, 21.216], [-3.103, 4.169, 22.588], [0.812, 1.366, 22.595], [-1.794, 8.755, 22.558], [-0.524, 5.141, 22.521], [2.127, 6.031, 22.6], [-4.396, 7.847, 22.534], [0.183, 7.411, 24.001], [-3.764, 10.131, 24.003], [-2.446, 6.489, 24.018], [-1.156, 2.794, 23.972], [1.434, 3.716, 23.823], [-5.064, 5.519, 23.919]]}}, {"contact_face": "(001)", "contact_strains_percent": [4.0, 2.0], "area_angstrom2": 43.5, "formula": "Ge27Pd36Si26V12", "electron_barrier_eV": 0.74, "hole_barrier_eV": 0.3, "interface_energy_J_per_m2": -0.51, "rough_electron_barriers_at_the_semiconductors_upper_and_lower_faces_from_the_field_in_its_middle_eV": [0.85, 0.62], "depth_of_the_deepest_atom_whose_bonding_differs_from_the_bulks_angstrom": 4.1, "k_mesh": [4, 4, 1], "largest_force_eV_per_angstrom": 0.112, "relaxation_settled": true, "thickest_mixed_layer_angstrom": 4.2, "contact_atoms": 48, "contact_atoms_over_3.6_angstrom_from_the_semiconductors": 23, "structure_from_the_learned_potential": {"lattice_angstrom": [[3.921, 5.545, 0.0], [-3.921, 5.545, 0.0], [-3.182, -0.525, 40.91]], "species": ["V", "V", "V", "V", "Pd", "Pd", "Pd", "Pd", "Si", "Ge", "Pd", "Pd", "Pd", "Ge", "Si", "Pd", "Pd", "Si", "Ge", "Ge", "Pd", "Ge", "Si", "Ge", "Si", "Si", "Si", "Ge", "Ge", "Si", "Si", "Ge", "Ge", "Si", "Si", "Ge", "Ge", "Si", "Si", "Ge", "Ge", "Si", "Si", "Ge", "Ge", "Si", "Si", "Ge", "Ge", "Si", "Si", "Ge", "Ge", "Si", "Si", "Ge", "Ge", "Ge", "Si", "Ge", "Si", "Ge", "Si", "Pd", "Ge", "Pd", "Pd", "Ge", "Pd", "Si", "Pd", "Pd", "Si", "Pd", "Pd", "Pd", "Pd", "V", "V", "V", "V", "Pd", "Pd", "Pd", "Pd", "Pd", "Pd", "Pd", "Pd", "V", "V", "V", "V", "Pd", "Pd", "Pd", "Pd", "Pd", "Pd", "Pd", "Pd"], "cartesian_positions_angstrom": [[-0.37, 4.179, -17.796], [-0.375, 6.976, -17.699], [-0.372, 9.908, -17.67], [-0.372, 1.606, -17.47], [1.868, 2.761, -16.119], [1.305, 8.327, -16.08], [-2.075, 5.558, -16.047], [1.292, 5.59, -16.013], [-0.375, 3.712, -15.501], [-0.415, 10.007, -15.102], [-0.368, 1.398, -14.679], [-0.282, 7.926, -13.648], [1.161, 3.959, -13.653], [-2.148, 6.297, -13.569], [1.544, 6.384, -13.546], [-1.779, 3.839, -13.498], [-0.036, 1.64, -11.781], [-1.741, 8.304, -11.725], [-0.316, 4.079, -11.58], [0.703, 9.056, -11.466], [2.029, 5.207, -11.375], [1.843, 7.321, -10.035], [0.104, 10.895, -9.989], [-1.957, 6.884, -9.787], [0.063, 5.574, -9.765], [1.974, 8.336, -7.858], [-1.971, 8.305, -7.852], [-0.017, 9.711, -7.866], [0.02, 4.17, -7.818], [-3.922, 5.538, -5.897], [0.006, 5.553, -5.871], [-1.96, 6.928, -5.882], [1.969, 6.934, -5.896], [-1.96, 8.317, -3.921], [-1.96, 2.772, -3.921], [0.0, 9.703, -3.921], [0.0, 4.158, -3.921], [0.0, 0.0, -1.96], [0.0, 5.545, -1.96], [-1.96, 6.931, -1.96], [1.96, 6.931, -1.96], [-1.96, 8.317, 0.0], [-1.96, 2.772, 0.0], [0.0, 9.703, 0.0], [0.0, 4.158, 0.0], [-3.921, 5.545, 1.96], [0.0, 5.545, 1.96], [-1.96, 6.931, 1.96], [1.96, 6.931, 1.96], [1.96, 2.772, 3.921], [-1.96, 2.772, 3.921], [0.0, 9.703, 3.921], [0.0, 4.158, 3.921], [-3.926, 5.506, 5.937], [-0.0, 5.591, 5.815], [-1.976, 6.938, 5.851], [1.974, 6.953, 5.975], [-0.027, 4.123, 7.685], [2.001, 2.829, 7.814], [0.13, 9.742, 8.018], [2.0, 8.16, 8.131], [-2.189, 6.197, 8.898], [0.134, 5.569, 9.579], [0.421, 2.619, 9.843], [3.494, 5.22, 10.501], [1.81, 7.085, 10.297], [-1.697, 5.552, 11.216], [-1.663, 8.077, 11.488], [0.906, 4.714, 11.683], [-1.066, 3.249, 11.862], [0.443, 9.097, 12.259], [0.19, 1.241, 12.478], [0.432, 6.691, 12.97], [-1.535, 5.175, 13.909], [2.34, 5.178, 13.99], [-1.627, 7.971, 13.967], [2.293, 7.98, 14.054], [0.372, 1.013, 15.294], [0.354, 9.299, 15.333], [0.371, 3.793, 15.37], [0.366, 6.491, 15.459], [2.348, 5.151, 16.646], [2.337, 7.915, 16.676], [-1.616, 5.145, 16.603], [-1.598, 7.921, 16.638], [0.359, 6.53, 18.056], [0.37, 9.3, 17.976], [0.38, 0.99, 18.006], [0.369, 3.773, 17.989], [-1.601, 7.92, 19.336], [2.323, 5.152, 19.336], [2.336, 7.906, 19.34], [-1.589, 5.142, 19.332], [0.361, 6.549, 20.708], [0.369, 9.309, 20.598], [0.374, 0.964, 20.658], [0.367, 3.763, 20.636], [-1.638, 7.908, 22.083], [2.302, 5.149, 22.106], [2.372, 7.906, 22.068], [-1.563, 5.149, 22.121]]}, "structure_relaxed_in_r2scan": {"lattice_angstrom": [[3.921, 5.545, 0.0], [-3.921, 5.545, 0.0], [-3.191, -0.556, 40.858]], "species": ["V", "V", "V", "V", "Pd", "Pd", "Pd", "Pd", "Si", "Ge", "Pd", "Pd", "Pd", "Ge", "Si", "Pd", "Pd", "Si", "Ge", "Ge", "Pd", "Ge", "Si", "Ge", "Si", "Si", "Si", "Ge", "Ge", "Si", "Si", "Ge", "Ge", "Si", "Si", "Ge", "Ge", "Si", "Si", "Ge", "Ge", "Si", "Si", "Ge", "Ge", "Si", "Si", "Ge", "Ge", "Si", "Si", "Ge", "Ge", "Si", "Si", "Ge", "Ge", "Ge", "Si", "Ge", "Si", "Ge", "Si", "Pd", "Ge", "Pd", "Pd", "Ge", "Pd", "Si", "Pd", "Pd", "Si", "Pd", "Pd", "Pd", "Pd", "V", "V", "V", "V", "Pd", "Pd", "Pd", "Pd", "Pd", "Pd", "Pd", "Pd", "V", "V", "V", "V", "Pd", "Pd", "Pd", "Pd", "Pd", "Pd", "Pd", "Pd"], "cartesian_positions_angstrom": [[-0.362, 4.26, -17.78], [-0.353, 6.897, -17.641], [-0.335, 9.832, -17.614], [-0.347, 1.711, -17.417], [2.019, 2.67, -16.003], [1.197, 8.214, -15.988], [-2.121, 5.461, -16.062], [1.395, 5.477, -16.038], [-0.351, 3.687, -15.515], [-0.367, 10.018, -14.987], [-0.37, 1.422, -14.649], [-0.238, 8.019, -13.524], [1.133, 3.911, -13.599], [-2.078, 6.372, -13.642], [1.484, 6.353, -13.634], [-1.756, 3.879, -13.532], [-0.003, 1.61, -11.748], [-1.751, 8.32, -11.675], [-0.356, 4.078, -11.576], [0.784, 9.06, -11.426], [1.955, 5.258, -11.351], [1.797, 7.294, -9.972], [0.075, 10.889, -10.001], [-1.985, 6.89, -9.749], [0.003, 5.57, -9.739], [1.958, 8.329, -7.821], [-1.98, 8.318, -7.829], [-0.026, 9.723, -7.873], [-0.005, 4.165, -7.807], [-3.927, 5.541, -5.892], [-0.005, 5.55, -5.864], [-1.968, 6.933, -5.875], [1.956, 6.927, -5.879], [-1.96, 8.317, -3.921], [-1.96, 2.772, -3.921], [0.0, 9.703, -3.921], [0.0, 4.158, -3.921], [0.0, 0.0, -1.96], [0.0, 5.545, -1.96], [-1.96, 6.931, -1.96], [1.96, 6.931, -1.96], [-1.96, 8.317, 0.0], [-1.96, 2.772, 0.0], [0.0, 9.703, 0.0], [0.0, 4.158, 0.0], [-3.921, 5.545, 1.96], [0.0, 5.545, 1.96], [-1.96, 6.931, 1.96], [1.96, 6.931, 1.96], [1.96, 2.772, 3.921], [-1.96, 2.772, 3.921], [0.0, 9.703, 3.921], [0.0, 4.158, 3.921], [-3.937, 5.523, 5.92], [0.002, 5.596, 5.798], [-1.978, 6.939, 5.85], [1.964, 6.967, 5.966], [-0.06, 4.132, 7.652], [1.95, 2.837, 7.789], [0.08, 9.749, 7.992], [1.964, 8.193, 8.098], [-2.299, 6.21, 8.963], [0.081, 5.652, 9.5], [0.375, 2.651, 9.868], [3.413, 5.215, 10.526], [1.751, 7.174, 10.267], [-1.677, 5.557, 11.246], [-1.71, 8.134, 11.553], [0.93, 4.804, 11.581], [-1.038, 3.277, 11.891], [0.465, 9.118, 12.309], [0.185, 1.202, 12.467], [0.444, 6.706, 12.945], [-1.447, 5.124, 13.899], [2.282, 5.112, 13.939], [-1.584, 7.9, 13.968], [2.3, 7.948, 14.041], [0.395, 0.931, 15.282], [0.374, 9.35, 15.311], [0.387, 3.731, 15.362], [0.374, 6.439, 15.459], [2.347, 5.13, 16.618], [2.346, 7.888, 16.674], [-1.596, 5.111, 16.588], [-1.572, 7.892, 16.629], [0.366, 6.499, 18.043], [0.378, 9.291, 17.956], [0.398, 0.952, 17.995], [0.383, 3.747, 17.972], [-1.578, 7.943, 19.333], [2.332, 5.104, 19.306], [2.338, 7.918, 19.331], [-1.57, 5.094, 19.316], [0.373, 6.548, 20.71], [0.382, 9.298, 20.602], [0.386, 0.958, 20.671], [0.378, 3.741, 20.643], [-1.628, 7.897, 22.107], [2.281, 5.128, 22.08], [2.387, 7.901, 22.102], [-1.516, 5.12, 22.094]]}}, {"contact_face": "(001)", "contact_strains_percent": [-2.0, -3.9], "area_angstrom2": 87.0, "formula": "Ge50Pd72Si50V28", "electron_barrier_eV": 0.72, "hole_barrier_eV": 0.32, "interface_energy_J_per_m2": -0.48, "rough_electron_barriers_at_the_semiconductors_upper_and_lower_faces_from_the_field_in_its_middle_eV": [0.78, 0.66], "depth_of_the_deepest_atom_whose_bonding_differs_from_the_bulks_angstrom": 5.9, "k_mesh": [4, 2, 1], "largest_force_eV_per_angstrom": 0.114, "relaxation_settled": true, "thickest_mixed_layer_angstrom": 6.3, "contact_atoms": 100, "contact_atoms_over_3.6_angstrom_from_the_semiconductors": 36, "structure_from_the_learned_potential": {"lattice_angstrom": [[7.841, 0.0, 0.0], [0.0, 11.089, 0.0], [0.936, 0.375, 39.201]], "species": ["V", "V", "V", "V", "V", "V", "V", "V", "V", "Si", "Si", "Pd", "Ge", "Pd", "Ge", "Pd", "Pd", "Pd", "Si", "Pd", "Pd", "Pd", "Pd", "Ge", "Pd", "Si", "Si", "Si", "Pd", "Pd", "Si", "Ge", "Pd", "Pd", "Ge", "Pd", "Ge", "Si", "Pd", "Ge", "Pd", "Si", "Pd", "Si", "Si", "Si", "Ge", "Ge", "Ge", "Ge", "Si", "Si", "Si", "Si", "Ge", "Ge", "Ge", "Ge", "Si", "Si", "Si", "Si", "Ge", "Ge", "Ge", "Ge", "Si", "Si", "Si", "Si", "Ge", "Ge", "Ge", "Ge", "Si", "Si", "Si", "Si", "Ge", "Ge", "Ge", "Ge", "Si", "Si", "Si", "Si", "Ge", "Ge", "Ge", "Ge", "Si", "Si", "Si", "Si", "Ge", "Ge", "Ge", "Ge", "Si", "Si", "Si", "Si", "Ge", "Ge", "Ge", "Ge", "Ge", "Ge", "Ge", "Ge", "Si", "Si", "Si", "Pd", "Pd", "Si", "Ge", "Ge", "V", "Pd", "Si", "Ge", "Pd", "Pd", "Pd", "Si", "Ge", "Ge", "Pd", "Pd", "Si", "Si", "Pd", "Pd", "Pd", "Pd", "Ge", "Pd", "Pd", "Pd", "Pd", "Ge", "Pd", "Pd", "Si", "Si", "V", "V", "V", "V", "V", "V", "V", "V", "V", "Pd", "Pd", "Pd", "Pd", "Pd", "Pd", "Pd", "Pd", "Pd", "Pd", "Pd", "Pd", "Pd", "Pd", "Pd", "Pd", "Pd", "Pd", "V", "V", "V", "V", "V", "V", "V", "V", "V", "Pd", "Pd", "Pd", "Pd", "Pd", "Pd", "Pd", "Pd", "Pd", "Pd", "Pd", "Pd", "Pd", "Pd", "Pd", "Pd", "Pd", "Pd"], "cartesian_positions_angstrom": [[8.301, 3.913, -15.694], [7.497, 6.41, -15.612], [1.334, 1.2, -15.672], [3.042, 7.495, -15.48], [2.104, 10.046, -15.554], [5.83, 11.26, -15.452], [6.644, 8.883, -15.436], [3.878, 5.142, -15.323], [4.869, 2.734, -15.391], [3.581, 0.704, -14.561], [7.884, 10.599, -14.074], [7.272, 2.004, -14.068], [5.482, 7.087, -14.052], [2.314, 2.945, -14.041], [1.375, 5.539, -13.944], [6.381, 4.67, -13.964], [1.066, 8.263, -13.877], [4.198, 9.478, -13.776], [4.223, 4.142, -13.096], [3.347, 6.678, -12.858], [4.79, 1.703, -12.763], [2.147, 11.29, -12.745], [6.548, 8.76, -12.339], [0.796, 2.427, -12.026], [7.723, 6.111, -11.852], [6.388, 3.551, -11.812], [5.2, 10.697, -11.632], [1.062, 9.329, -11.688], [7.528, 11.298, -11.614], [2.316, 4.319, -11.538], [4.188, 8.355, -11.36], [3.202, 1.956, -10.735], [1.992, 7.626, -10.367], [3.239, 10.342, -10.323], [6.114, 7.266, -10.147], [5.771, 1.774, -10.208], [4.0, 5.651, -10.262], [0.888, 5.364, -9.899], [6.274, 4.666, -9.672], [7.809, 0.7, -9.175], [3.654, 1.489, -8.357], [1.989, 8.387, -8.031], [2.518, 5.96, -8.241], [1.468, 2.212, -8.004], [6.08, 2.66, -8.021], [5.917, 8.39, -7.974], [3.945, 9.801, -7.965], [7.857, 9.748, -7.794], [8.058, 4.224, -7.815], [4.065, 4.02, -7.925], [-0.031, -0.037, -5.82], [0.028, 5.592, -5.858], [3.932, 0.017, -5.932], [3.935, 5.539, -5.951], [5.89, 6.972, -5.968], [5.903, 1.414, -5.892], [1.963, 6.994, -5.893], [1.914, 1.323, -5.826], [1.96, 2.772, -3.921], [1.96, 8.317, -3.921], [5.881, 2.772, -3.921], [5.881, 8.317, -3.921], [0.0, 9.703, -3.921], [0.0, 4.158, -3.921], [3.921, 9.703, -3.921], [3.921, 4.158, -3.921], [3.921, 5.545, -1.96], [3.921, 0.0, -1.96], [0.0, 5.545, -1.96], [0.0, 0.0, -1.96], [1.96, 1.386, -1.96], [1.96, 6.931, -1.96], [5.881, 1.386, -1.96], [5.881, 6.931, -1.96], [5.881, 8.317, 0.0], [5.881, 2.772, 0.0], [1.96, 8.317, 0.0], [1.96, 2.772, 0.0], [3.921, 4.158, 0.0], [3.921, 9.703, 0.0], [0.0, 4.158, 0.0], [0.0, 9.703, 0.0], [0.0, 0.0, 1.96], [0.0, 5.545, 1.96], [3.921, 0.0, 1.96], [3.921, 5.545, 1.96], [5.881, 6.931, 1.96], [5.881, 1.386, 1.96], [1.96, 6.931, 1.96], [1.96, 1.386, 1.96], [1.96, 2.772, 3.921], [1.96, 8.317, 3.921], [5.881, 2.772, 3.921], [5.881, 8.317, 3.921], [0.0, 9.703, 3.921], [0.0, 4.158, 3.921], [3.921, 9.703, 3.921], [3.921, 4.158, 3.921], [3.895, 5.506, 5.911], [3.971, 0.027, 5.9], [-0.001, 5.53, 5.884], [-0.023, 0.049, 5.806], [1.98, 1.376, 5.887], [1.97, 6.977, 5.94], [5.896, 1.467, 5.891], [5.847, 6.908, 5.918], [7.655, 9.84, 7.797], [7.889, 4.123, 7.892], [3.928, 4.063, 7.849], [4.272, 10.216, 8.126], [1.957, 8.518, 7.917], [5.94, 2.692, 8.021], [1.942, 2.649, 7.958], [7.948, 6.897, 7.973], [6.048, 0.615, 9.26], [5.764, 8.135, 8.042], [0.893, 0.699, 9.27], [3.272, 5.866, 9.478], [3.708, 8.362, 9.654], [0.853, 5.149, 10.038], [1.25, 7.609, 10.21], [5.645, 9.67, 10.815], [7.036, 2.758, 10.697], [6.504, 7.397, 10.275], [2.115, 2.671, 10.52], [2.243, 10.084, 10.69], [4.605, 1.985, 10.762], [6.524, 5.101, 11.398], [4.132, 4.436, 11.361], [8.032, 9.375, 11.738], [0.686, 0.993, 11.756], [4.465, 6.877, 11.594], [6.155, 0.498, 12.34], [3.074, 0.738, 12.328], [3.762, 9.087, 12.466], [0.537, 6.636, 12.41], [1.657, 4.347, 12.414], [7.968, 2.434, 13.644], [5.902, 7.436, 13.643], [3.127, 6.254, 13.593], [6.815, 4.842, 13.84], [1.698, 8.5, 13.823], [0.912, 10.942, 13.861], [3.8, 3.521, 13.867], [5.481, 9.87, 14.008], [4.61, 1.24, 14.12], [3.198, 10.424, 15.139], [1.429, 4.313, 15.042], [0.44, 6.708, 15.146], [2.28, 1.762, 15.181], [6.679, 0.582, 15.31], [3.99, 8.102, 15.288], [7.47, 9.129, 15.328], [5.841, 2.98, 15.415], [4.891, 5.461, 15.364], [1.018, 11.046, 16.566], [5.324, 9.807, 16.649], [1.833, 8.57, 16.54], [8.054, 2.458, 16.52], [4.42, 1.167, 16.645], [7.137, 4.897, 16.589], [3.53, 3.63, 16.559], [6.172, 7.321, 16.574], [2.666, 6.105, 16.432], [6.686, 0.595, 18.086], [3.12, 10.393, 18.132], [7.526, 9.202, 18.109], [5.784, 3.038, 18.081], [2.27, 1.788, 18.144], [4.849, 5.471, 18.074], [1.449, 4.286, 18.144], [3.974, 7.928, 18.106], [0.575, 6.75, 18.12], [4.465, 1.193, 19.427], [0.978, 11.014, 19.495], [5.326, 9.818, 19.414], [3.596, 3.642, 19.488], [7.948, 2.425, 19.466], [2.715, 6.124, 19.515], [7.082, 4.884, 19.432], [1.832, 8.565, 19.528], [6.195, 7.311, 19.397], [6.616, 0.543, 20.778], [3.2, 10.441, 20.822], [7.418, 9.141, 20.818], [5.787, 3.048, 20.782], [2.293, 1.806, 20.83], [4.926, 5.514, 20.793], [1.402, 4.258, 20.85], [4.094, 7.996, 20.818], [0.49, 6.7, 20.843], [4.535, 1.205, 22.271], [0.925, 10.996, 22.233], [5.325, 9.811, 22.533], [3.643, 3.646, 22.407], [7.898, 2.408, 22.354], [2.768, 6.112, 22.321], [7.005, 4.881, 22.436], [1.866, 8.561, 22.317], [6.168, 7.349, 22.469]]}, "structure_relaxed_in_r2scan": {"lattice_angstrom": [[7.841, 0.0, 0.0], [0.0, 11.089, 0.0], [0.95, 0.397, 39.188]], "species": ["V", "V", "V", "V", "V", "V", "V", "V", "V", "Si", "Si", "Pd", "Ge", "Pd", "Ge", "Pd", "Pd", "Pd", "Si", "Pd", "Pd", "Pd", "Pd", "Ge", "Pd", "Si", "Si", "Si", "Pd", "Pd", "Si", "Ge", "Pd", "Pd", "Ge", "Pd", "Ge", "Si", "Pd", "Ge", "Pd", "Si", "Pd", "Si", "Si", "Si", "Ge", "Ge", "Ge", "Ge", "Si", "Si", "Si", "Si", "Ge", "Ge", "Ge", "Ge", "Si", "Si", "Si", "Si", "Ge", "Ge", "Ge", "Ge", "Si", "Si", "Si", "Si", "Ge", "Ge", "Ge", "Ge", "Si", "Si", "Si", "Si", "Ge", "Ge", "Ge", "Ge", "Si", "Si", "Si", "Si", "Ge", "Ge", "Ge", "Ge", "Si", "Si", "Si", "Si", "Ge", "Ge", "Ge", "Ge", "Si", "Si", "Si", "Si", "Ge", "Ge", "Ge", "Ge", "Ge", "Ge", "Ge", "Ge", "Si", "Si", "Si", "Pd", "Pd", "Si", "Ge", "Ge", "V", "Pd", "Si", "Ge", "Pd", "Pd", "Pd", "Si", "Ge", "Ge", "Pd", "Pd", "Si", "Si", "Pd", "Pd", "Pd", "Pd", "Ge", "Pd", "Pd", "Pd", "Pd", "Ge", "Pd", "Pd", "Si", "Si", "V", "V", "V", "V", "V", "V", "V", "V", "V", "Pd", "Pd", "Pd", "Pd", "Pd", "Pd", "Pd", "Pd", "Pd", "Pd", "Pd", "Pd", "Pd", "Pd", "Pd", "Pd", "Pd", "Pd", "V", "V", "V", "V", "V", "V", "V", "V", "V", "Pd", "Pd", "Pd", "Pd", "Pd", "Pd", "Pd", "Pd", "Pd", "Pd", "Pd", "Pd", "Pd", "Pd", "Pd", "Pd", "Pd", "Pd"], "cartesian_positions_angstrom": [[8.257, 3.902, -15.677], [7.491, 6.367, -15.572], [1.312, 1.203, -15.64], [3.052, 7.533, -15.526], [2.079, 10.121, -15.617], [5.821, 11.205, -15.45], [6.6, 8.907, -15.441], [3.879, 5.145, -15.327], [4.842, 2.751, -15.361], [3.559, 0.723, -14.548], [7.875, 10.61, -14.063], [7.178, 1.978, -14.069], [5.456, 7.058, -14.083], [2.347, 3.007, -14.06], [1.444, 5.529, -14.005], [6.434, 4.693, -13.86], [1.037, 8.314, -13.996], [4.171, 9.497, -13.869], [4.281, 4.138, -13.066], [3.301, 6.8, -12.925], [4.718, 1.655, -12.709], [2.155, 11.316, -12.729], [6.509, 8.812, -12.425], [0.809, 2.509, -12.048], [7.863, 6.397, -12.0], [6.338, 3.375, -11.806], [5.179, 10.663, -11.598], [1.056, 9.293, -11.779], [7.521, 11.311, -11.651], [2.355, 4.417, -11.568], [4.237, 8.347, -11.357], [3.114, 1.954, -10.729], [2.056, 7.655, -10.417], [3.206, 10.324, -10.308], [6.099, 7.18, -10.16], [5.703, 1.632, -10.148], [3.986, 5.562, -10.123], [0.772, 5.437, -10.028], [6.302, 4.577, -9.697], [7.803, 0.673, -9.205], [3.57, 1.474, -8.337], [2.017, 8.378, -8.048], [2.314, 5.958, -8.278], [1.398, 2.217, -8.002], [6.01, 2.699, -8.016], [5.933, 8.355, -7.991], [3.958, 9.783, -7.951], [7.882, 9.724, -7.818], [8.065, 4.254, -7.845], [3.957, 4.008, -7.898], [-0.011, -0.061, -5.833], [0.02, 5.587, -5.853], [3.963, 0.016, -5.92], [3.931, 5.507, -5.921], [5.873, 6.956, -5.97], [5.933, 1.421, -5.904], [1.974, 6.977, -5.891], [1.923, 1.324, -5.831], [1.96, 2.772, -3.921], [1.96, 8.317, -3.921], [5.881, 2.772, -3.921], [5.881, 8.317, -3.921], [0.0, 9.703, -3.921], [0.0, 4.158, -3.921], [3.921, 9.703, -3.921], [3.921, 4.158, -3.921], [3.921, 5.545, -1.96], [3.921, 0.0, -1.96], [0.0, 5.545, -1.96], [0.0, 0.0, -1.96], [1.96, 1.386, -1.96], [1.96, 6.931, -1.96], [5.881, 1.386, -1.96], [5.881, 6.931, -1.96], [5.881, 8.317, 0.0], [5.881, 2.772, 0.0], [1.96, 8.317, 0.0], [1.96, 2.772, 0.0], [3.921, 4.158, 0.0], [3.921, 9.703, 0.0], [0.0, 4.158, 0.0], [0.0, 9.703, 0.0], [0.0, 0.0, 1.96], [0.0, 5.545, 1.96], [3.921, 0.0, 1.96], [3.921, 5.545, 1.96], [5.881, 6.931, 1.96], [5.881, 1.386, 1.96], [1.96, 6.931, 1.96], [1.96, 1.386, 1.96], [1.96, 2.772, 3.921], [1.96, 8.317, 3.921], [5.881, 2.772, 3.921], [5.881, 8.317, 3.921], [0.0, 9.703, 3.921], [0.0, 4.158, 3.921], [3.921, 9.703, 3.921], [3.921, 4.158, 3.921], [3.902, 5.477, 5.918], [3.98, -0.012, 5.931], [0.006, 5.519, 5.889], [-0.029, 0.04, 5.803], [1.989, 1.346, 5.879], [1.99, 6.973, 5.941], [5.886, 1.461, 5.89], [5.848, 6.895, 5.912], [7.645, 9.839, 7.798], [7.918, 4.096, 7.93], [3.942, 4.015, 7.864], [4.426, 10.221, 8.209], [2.012, 8.502, 7.931], [5.976, 2.668, 8.018], [1.949, 2.625, 7.918], [8.038, 6.856, 8.013], [6.239, 0.633, 9.297], [5.812, 8.049, 8.066], [1.035, 0.609, 9.274], [3.282, 5.882, 9.425], [3.803, 8.289, 9.665], [0.836, 5.15, 10.102], [1.289, 7.598, 10.258], [5.634, 9.643, 10.768], [7.019, 2.817, 10.8], [6.556, 7.361, 10.315], [2.098, 2.666, 10.517], [2.368, 10.085, 10.582], [4.633, 1.936, 10.725], [6.491, 5.103, 11.496], [4.127, 4.404, 11.291], [8.125, 9.435, 11.637], [0.658, 1.074, 11.759], [4.489, 6.829, 11.627], [6.156, 0.43, 12.347], [3.102, 0.673, 12.259], [3.738, 9.011, 12.497], [0.513, 6.702, 12.451], [1.662, 4.335, 12.416], [7.935, 2.445, 13.681], [5.881, 7.432, 13.687], [3.072, 6.286, 13.628], [6.848, 4.886, 13.888], [1.655, 8.549, 13.833], [0.911, 10.972, 13.815], [3.78, 3.597, 13.838], [5.426, 9.86, 14.03], [4.574, 1.303, 14.074], [3.186, 10.448, 15.123], [1.421, 4.361, 15.022], [0.461, 6.745, 15.193], [2.263, 1.816, 15.147], [6.639, 0.606, 15.299], [3.979, 8.097, 15.32], [7.456, 9.194, 15.296], [5.804, 3.046, 15.402], [4.898, 5.477, 15.346], [1.009, 11.086, 16.509], [5.306, 9.832, 16.638], [1.816, 8.598, 16.506], [8.032, 2.489, 16.481], [4.401, 1.199, 16.608], [7.132, 4.933, 16.592], [3.498, 3.653, 16.539], [6.182, 7.363, 16.577], [2.667, 6.122, 16.441], [6.68, 0.622, 18.043], [3.097, 10.422, 18.109], [7.531, 9.233, 18.091], [5.772, 3.066, 18.051], [2.252, 1.812, 18.132], [4.839, 5.498, 18.07], [1.43, 4.304, 18.15], [3.946, 7.951, 18.094], [0.582, 6.777, 18.117], [4.453, 1.222, 19.41], [0.972, 11.048, 19.476], [5.315, 9.836, 19.388], [3.588, 3.663, 19.478], [7.94, 2.446, 19.468], [2.71, 6.124, 19.527], [7.071, 4.921, 19.416], [1.823, 8.591, 19.528], [6.188, 7.346, 19.384], [6.603, 0.564, 20.748], [3.194, 10.459, 20.816], [7.41, 9.165, 20.809], [5.778, 3.074, 20.76], [2.287, 1.822, 20.841], [4.93, 5.537, 20.793], [1.385, 4.277, 20.861], [4.081, 8.009, 20.822], [0.475, 6.718, 20.852], [4.548, 1.246, 22.277], [0.904, 11.019, 22.229], [5.32, 9.836, 22.492], [3.634, 3.68, 22.397], [7.862, 2.421, 22.356], [2.766, 6.136, 22.339], [6.994, 4.892, 22.454], [1.839, 8.576, 22.309], [6.176, 7.369, 22.47]]}}], "notes_on_the_results": {"notes": ["in all of its cells the two crystals have mixed, so the interface isn't abrupt: the barrier there is that of the mixed layer found, and not of the contact's own crystal and face, and the interface energy includes the heat of that reaction, as far as this thin cell and short search let it go", "the search could add or remove atoms at the chemical potentials given, as if from a reservoir, and the interface energy includes what that gained; had the two crystals been their only source, with pure elements left over, the same cells would give −0.15 J/m², or less if those elements reacted in turn"]}, "run_times": ["structure search with the learned potential PET-MAD, 5 runs (90 to 200 atoms): 605 to 1,119 s each on 16 vCPUs (AMD EPYC).", "r²SCAN relaxation in our DFT code, 3 runs (101 to 200 atoms): 111 to 387 s each on 16 vCPUs (AMD EPYC).", "r²SCAN single point in our DFT code (146 atoms): 935 s on 16 vCPUs (AMD EPYC).", "r²SCAN single point in our DFT code (101 atoms): 142 s on 16 vCPUs (AMD EPYC).", "r²SCAN single point in our DFT code (200 atoms): 462 s on 60 vCPUs (AMD EPYC)."]}